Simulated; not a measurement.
{"formula": "WO3", "space_group": "Pbcm", "property": "band gap's change with temperature", "method": {"name": "the non-adiabatic theory of Allen, Heine and Cardona, with r²SCAN's electrons and harmonic phonons from displaced atoms in a supercell", "program": "VASP 6.6.1, with our DFT code for the Born charges and the electronic permittivity; phonopy 4.13.0 to test the phonons; and our own scripts for the force constants", "known_error": "In our tests on tetrahedral group IV, III–V and II–VI semiconductors, 12 slopes near 300 K were typically 12% off measurement, mostly too gentle, and 15 zero-point shifts 40% off (most against the values in Miglio et al., arXiv:2011.12765), mostly too large in size, but other crystals may err far more: in LiH the method missed nearly all of the gap's measured fall from 0 to 300 K."}, "notes": ["The values leave out spin–orbit coupling.", "The remaining notes are on the crystal's structure and ground state.", "A real form can lie above another if it is made at high pressure or temperature. DFT can also misrank two forms, as r²SCAN puts rutile above anatase, and hcp Co above bcc.", "The gap in r²SCAN is typically 20 to 30% too narrow, by our tests."], "caution": "The crystal's structure or ground state is in some doubt; see the notes after the results.", "values": {"slope_at_300_K_meV_per_K": null, "zero_point_shift_meV": null, "shift_at_300_K_meV": null}, "structure": {"cell": {"a": 3.874, "b": 7.728, "c": 7.461}, "sites": [["W", "4d", 0.0495, 0.2182, 0.25], ["O", "4c", 0.9957, 0.25, 0], ["O", "4d", 0.005, 0.9905, 0.25], ["O", "4d", 0.4958, 0.7374, 0.25]], "relaxed_in": "r²SCAN", "starting_structure": "a calculated one from the Materials Project"}, "ground_state": {"method": "r²SCAN", "program": "our DFT code", "energy_above_hull_meV_per_atom": 7, "band_gap_eV": 1.9, "band_gap_with_spin_orbit_eV": 1.83, "magnetic_order": "none"}, "notes_on_the_results": {"notes": ["No shift is given. In r²SCAN it has an imaginary phonon, of 9i meV, away from Γ, so there are no harmonic vibrations to average over. That phonon's wave vector is (0.5, 0, 0), in the reciprocal axes of the cell that is given. Anharmonicity, which is left out, may still hold a warm crystal in this structure.", "The remaining notes are on the crystal's structure and ground state.", "The crystal's relaxation began in space group P2_1/c with 16 atoms in the primitive cell, and ended within 0.03 Å of the higher symmetry of space group Pbcm.", "The crystal lies 7 meV per atom above another structure of this formula, a measured one (COD 2106293) in space group P-1."]}, "run_times": {"this_property": ["Our DFT code, r²SCAN single point (16 atoms, 72 k-points): 11 s on 4 vCPUs (AMD EPYC).", "Our DFT code, r²SCAN DFPT permittivity and Born charges with their ground state (16 atoms, 72 k-points, further k-points of its own for the field's response): 60 s on 16 vCPUs (AMD EPYC).", "The learned potential PET-OMAD, relaxation, and quasi-harmonic phonons in supercells (16-atom unit cell): 5.2 min on 4 vCPUs (AMD EPYC).", "The learned potential PET-MAD, relaxation, and quasi-harmonic phonons in supercells (16-atom unit cell): 4.4 min on 4 vCPUs (Intel Xeon)."]}}